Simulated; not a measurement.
{"series": "Na in conducting carbides, on a metal's site", "what_changes": "the host", "about": "These values are gathered from the members' own records, and the series may have further members that aren't given here. A pair of members is compared in the methods that have both. The methods disagree on it if two put it in opposite orders, each by more than any stated margin, and it's otherwise too close to tell if one is within that margin. Signs are counted likewise. A percentage is null where the mean size is within the margin. Agreement between methods doesn't show that they're right.", "quantities": [{"quantity": "the solution energy from the guest's element, with the replaced atom going to its own pure element, in eV", "methods_and_checks": [{"for": ["TiC (Ti site)", "Ti₂AlC (Al site)", "Ti₂AlC (Ti site)", "Ti₃SiC₂ (Ti site)", "V₂AlC (Al site)", "V₂AlC (V site)", "ZrC (Zr site)", "NbC (Nb site)", "Mo₂C (Mo site)", "hexagonal MoC (Mo site)", "HfC (Hf site)", "TaC (Ta site)", "Ta₂AlC (Al site)", "Ta₂AlC (Ta site)", "Ta₂C (Ta site)", "WC (W site)", "W₂C (W site)"], "about": "Calculated in the DFT code at 0 K, at r²SCAN's structures, which began from a learned potential's search. The other methods are single points. These solution energies haven't been checked against measurements."}, {"for": ["VC (V site)"], "about": "The other methods are single points. These solution energies haven't been checked against measurements."}], "members": [{"member": "TiC (Ti site)", "r²SCAN": 7.85, "PBEsol": 8.06, "RPBE": 7.62, "optB86b-vdW": 7.72}, {"member": "Ti₂AlC (Al site)", "note": "Its own record lists a doubt.", "r²SCAN": 2.82, "PBEsol": 2.85, "RPBE": 2.77, "optB86b-vdW": 2.81}, {"member": "Ti₂AlC (Ti site)", "r²SCAN": 4.48, "PBEsol": 4.71, "RPBE": 4.4, "optB86b-vdW": 4.44}, {"member": "Ti₃SiC₂ (Ti site)", "r²SCAN": 4.5, "PBEsol": 4.95, "RPBE": 4.48, "optB86b-vdW": 4.68}, {"member": "VC (V site)"}, {"member": "V₂AlC (Al site)", "r²SCAN": 3.16, "PBEsol": 3.1, "RPBE": 3.02, "optB86b-vdW": 3.0}, {"member": "V₂AlC (V site)", "r²SCAN": 4.09, "PBEsol": 4.31, "RPBE": 4.1, "optB86b-vdW": 4.06}, {"member": "ZrC (Zr site)", "r²SCAN": 7.18, "PBEsol": 7.34, "RPBE": 6.94, "optB86b-vdW": 7.07}, {"member": "NbC (Nb site)", "note": "Its own record lists a doubt.", "r²SCAN": 3.49, "PBEsol": 4.07, "RPBE": 3.78, "optB86b-vdW": 3.75}, {"member": "Mo₂C (Mo site)", "r²SCAN": 2.38, "PBEsol": 2.85, "RPBE": 2.68, "optB86b-vdW": 2.63}, {"member": "hexagonal MoC (Mo site)", "r²SCAN": 5.75, "PBEsol": 6.11, "RPBE": 5.78, "optB86b-vdW": 5.81}, {"member": "HfC (Hf site)", "r²SCAN": 7.35, "PBEsol": 7.5, "RPBE": 7.07, "optB86b-vdW": 7.21}, {"member": "TaC (Ta site)", "r²SCAN": 2.8, "PBEsol": 3.47, "RPBE": 3.13, "optB86b-vdW": 3.13}, {"member": "Ta₂AlC (Al site)", "r²SCAN": 2.8, "PBEsol": 2.84, "RPBE": 2.79, "optB86b-vdW": 2.75}, {"member": "Ta₂AlC (Ta site)", "PBEsol": 3.27, "RPBE": 3.05, "optB86b-vdW": 3.02}, {"member": "Ta₂C (Ta site)", "r²SCAN": 4.54, "PBEsol": 4.84, "RPBE": 4.62, "optB86b-vdW": 4.6}, {"member": "WC (W site)", "note": "Its own record lists a doubt.", "r²SCAN": 6.42, "PBEsol": 6.7, "RPBE": 6.4, "optB86b-vdW": 6.39}, {"member": "W₂C (W site)", "r²SCAN": 1.58, "PBEsol": 2.07, "RPBE": 1.92, "optB86b-vdW": 1.85}]}, {"quantity": "the migration barrier of the guest and a vacancy as a pair, along the easiest direction, in eV", "methods_and_checks": [{"for": ["TiC (Ti site)", "Ti₂AlC (Al site)", "V₂AlC (Al site)", "ZrC (Zr site)", "NbC (Nb site)", "Mo₂C (Mo site)", "hexagonal MoC (Mo site)", "HfC (Hf site)", "TaC (Ta site)", "Ta₂AlC (Al site)", "Ta₂C (Ta site)", "WC (W site)", "W₂C (W site)"], "about": "Calculated in the DFT code at 0 K, at r²SCAN's structures, which began from a learned potential's search. The other methods are single points. In compounds, activation energies were on average 51% off the measured ones, and 9 of 10 were too high. That misses our mark for the values."}, {"for": ["VC (V site)"], "about": "The other methods are single points. In compounds, activation energies were on average 51% off the measured ones, and 9 of 10 were too high. That misses our mark for the values."}], "members": [{"member": "TiC (Ti site)", "note": "Its own record lists a doubt.", "r²SCAN": 4.72, "PBEsol": 4.84, "RPBE": 4.19, "optB86b-vdW": 4.71}, {"member": "Ti₂AlC (Al site)", "note": "Its own record lists a doubt.", "r²SCAN": 0.85, "PBEsol": 0.83, "RPBE": 0.77, "optB86b-vdW": 0.77}, {"member": "VC (V site)"}, {"member": "V₂AlC (Al site)", "r²SCAN": 0.84, "PBEsol": 0.8, "RPBE": 0.74, "optB86b-vdW": 0.79}, {"member": "ZrC (Zr site)", "note": "Its own record lists a doubt.", "r²SCAN": 5.36, "PBEsol": 6.02, "RPBE": 5.33, "optB86b-vdW": 5.39}, {"member": "NbC (Nb site)", "note": "Its own record lists a doubt.", "r²SCAN": 4.51, "PBEsol": 4.23, "RPBE": 4.06, "optB86b-vdW": 4.4}, {"member": "Mo₂C (Mo site)", "r²SCAN": 3.36, "PBEsol": 3.53, "RPBE": 3.34, "optB86b-vdW": 3.42}, {"member": "hexagonal MoC (Mo site)", "note": "Its own record lists a doubt.", "r²SCAN": 3.39, "PBEsol": 3.8, "RPBE": 3.47, "optB86b-vdW": 3.42}, {"member": "HfC (Hf site)", "note": "Its own record lists a doubt.", "r²SCAN": 5.19, "PBEsol": 5.88, "RPBE": 5.17, "optB86b-vdW": 5.26}, {"member": "TaC (Ta site)", "r²SCAN": 5.26, "PBEsol": 5.51, "RPBE": 5.14, "optB86b-vdW": 5.34}, {"member": "Ta₂AlC (Al site)", "r²SCAN": 0.88, "PBEsol": 0.84, "RPBE": 0.8, "optB86b-vdW": 0.83}, {"member": "Ta₂C (Ta site)", "r²SCAN": 4.13, "PBEsol": 4.07, "RPBE": 3.99, "optB86b-vdW": 3.89}, {"member": "WC (W site)", "note": "Its own record lists a doubt.", "r²SCAN": 3.79, "PBEsol": 3.82, "RPBE": 3.8, "optB86b-vdW": 3.68}, {"member": "W₂C (W site)", "r²SCAN": 3.58, "PBEsol": 3.71, "RPBE": 3.54, "optB86b-vdW": 3.51}]}, {"quantity": "the activation energy at a fixed concentration of vacancies, in eV", "methods_and_checks": [{"for": ["TiC (Ti site)", "Ti₂AlC (Al site)", "V₂AlC (Al site)", "ZrC (Zr site)", "NbC (Nb site)", "Mo₂C (Mo site)", "hexagonal MoC (Mo site)", "HfC (Hf site)", "TaC (Ta site)", "Ta₂AlC (Al site)", "Ta₂C (Ta site)", "WC (W site)", "W₂C (W site)"], "about": "Calculated in the DFT code at 0 K, at r²SCAN's structures, which began from a learned potential's search. The other methods are single points. In compounds, activation energies were on average 51% off the measured ones, and 9 of 10 were too high. That misses our mark for the values."}, {"for": ["VC (V site)"], "about": "The other methods are single points. In compounds, activation energies were on average 51% off the measured ones, and 9 of 10 were too high. That misses our mark for the values."}], "members": [{"member": "TiC (Ti site)", "note": "Its own record lists a doubt.", "r²SCAN": 2.41, "PBEsol": 2.48, "RPBE": 1.97, "optB86b-vdW": 2.47}, {"member": "Ti₂AlC (Al site)", "note": "Its own record lists a doubt.", "r²SCAN": 0.75, "PBEsol": 0.72, "RPBE": 0.7, "optB86b-vdW": 0.71}, {"member": "VC (V site)"}, {"member": "V₂AlC (Al site)", "r²SCAN": 0.92, "PBEsol": 0.86, "RPBE": 0.8, "optB86b-vdW": 0.85}, {"member": "ZrC (Zr site)", "note": "Its own record lists a doubt.", "r²SCAN": 2.69, "RPBE": 2.78, "optB86b-vdW": 2.67}, {"member": "NbC (Nb site)", "note": "Its own record lists a doubt.", "r²SCAN": 4.63, "PBEsol": 4.36, "RPBE": 4.19, "optB86b-vdW": 4.53}, {"member": "Mo₂C (Mo site)", "r²SCAN": 2.55, "RPBE": 2.53, "optB86b-vdW": 2.6}, {"member": "hexagonal MoC (Mo site)", "note": "Its own record lists a doubt.", "r²SCAN": 2.33, "PBEsol": 2.4, "RPBE": 2.31, "optB86b-vdW": 2.33}, {"member": "HfC (Hf site)", "note": "Its own record lists a doubt.", "r²SCAN": 2.79, "RPBE": 2.61, "optB86b-vdW": 2.7}, {"member": "TaC (Ta site)", "r²SCAN": 5.45, "PBEsol": 5.69, "RPBE": 5.32, "optB86b-vdW": 5.51}, {"member": "Ta₂AlC (Al site)", "r²SCAN": 1.01, "PBEsol": 0.95, "RPBE": 0.91, "optB86b-vdW": 0.95}, {"member": "Ta₂C (Ta site)", "r²SCAN": 2.78, "PBEsol": 2.67, "RPBE": 2.61}, {"member": "WC (W site)", "note": "Its own record lists a doubt.", "r²SCAN": 2.76, "RPBE": 2.69, "optB86b-vdW": 2.65}, {"member": "W₂C (W site)", "r²SCAN": 3.16, "PBEsol": 3.27, "RPBE": 3.12, "optB86b-vdW": 3.1}]}, {"quantity": "the binding energy of the lowest pair of the guest and a vacancy, positive where they attract, in eV", "methods_and_checks": [{"for": ["TiC (Ti site)", "Ti₂AlC (Al site)", "V₂AlC (Al site)", "ZrC (Zr site)", "NbC (Nb site)", "Mo₂C (Mo site)", "hexagonal MoC (Mo site)", "HfC (Hf site)", "TaC (Ta site)", "Ta₂AlC (Al site)", "Ta₂C (Ta site)", "WC (W site)", "W₂C (W site)"], "about": "Calculated in the DFT code at 0 K, at r²SCAN's structures, which began from a learned potential's search. The other methods are single points. In compounds, activation energies were on average 51% off the measured ones, and 9 of 10 were too high. That misses our mark for the values."}, {"for": ["VC (V site)"], "about": "The other methods are single points. In compounds, activation energies were on average 51% off the measured ones, and 9 of 10 were too high. That misses our mark for the values."}], "members": [{"member": "TiC (Ti site)", "note": "Its own record lists a doubt.", "r²SCAN": 2.3, "PBEsol": 2.35, "RPBE": 2.21, "optB86b-vdW": 2.24}, {"member": "Ti₂AlC (Al site)", "note": "Its own record lists a doubt.", "r²SCAN": 0.1, "PBEsol": 0.11, "RPBE": 0.07, "optB86b-vdW": 0.05}, {"member": "VC (V site)"}, {"member": "V₂AlC (Al site)", "r²SCAN": -0.08, "PBEsol": -0.07, "RPBE": -0.06, "optB86b-vdW": -0.07}, {"member": "ZrC (Zr site)", "note": "Its own record lists a doubt.", "r²SCAN": 2.67, "RPBE": 2.55}, {"member": "NbC (Nb site)", "note": "Its own record lists a doubt.", "r²SCAN": -0.12, "PBEsol": -0.13, "RPBE": -0.13, "optB86b-vdW": -0.13}, {"member": "Mo₂C (Mo site)", "r²SCAN": 0.81, "PBEsol": 0.82, "RPBE": 0.81, "optB86b-vdW": 0.82}, {"member": "hexagonal MoC (Mo site)", "note": "Its own record lists a doubt.", "r²SCAN": 1.06, "PBEsol": 1.4, "RPBE": 1.16, "optB86b-vdW": 1.1}, {"member": "HfC (Hf site)", "note": "Its own record lists a doubt.", "r²SCAN": 2.4}, {"member": "TaC (Ta site)", "r²SCAN": -0.18, "PBEsol": -0.18, "RPBE": -0.18, "optB86b-vdW": -0.18}, {"member": "Ta₂AlC (Al site)", "r²SCAN": -0.13, "PBEsol": -0.11, "RPBE": -0.1, "optB86b-vdW": -0.12}, {"member": "Ta₂C (Ta site)", "r²SCAN": 1.35, "PBEsol": 1.4, "RPBE": 1.38, "optB86b-vdW": 1.33}, {"member": "WC (W site)", "note": "Its own record lists a doubt.", "r²SCAN": 1.02, "PBEsol": 1.1, "RPBE": 1.11, "optB86b-vdW": 1.03}, {"member": "W₂C (W site)", "r²SCAN": 0.42, "PBEsol": 0.43, "RPBE": 0.42, "optB86b-vdW": 0.41}]}]}